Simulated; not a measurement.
{"formula": "NaLiWS4", "space_group": "Cmcm", "property": "electric field gradients and quadrupole couplings", "method": {"name": "r²SCAN+rVV10", "program": "dft", "known_error": "In our tests on 74 crystals, 83 quadrupole couplings of various elements lay typically 10% from the measured ones, and within 25% four times in five, though small ones can be far off."}, "notes": ["The gradients are for atoms at rest. Vzz is the tensor's principal value of largest size. A coupling is the size of eQVzz/h, for the isotope's tabulated quadrupole moment Q (Stone, IAEA, INDC(NDS)-0833, 2021). A site's number counts its element's sites in the structure's order.", "Spin–orbit coupling is left out, which can move the gradients at and beside W. In our tests it moved some heavy elements' by next to nothing, and Bi's in Bi₂Se₃ by over half.", "We haven't compared a gradient at W with measurement, so the known error doesn't cover it.", "The remaining notes are on the crystal's structure and ground state.", "The gap in r²SCAN+rVV10 is typically 20 to 30% too narrow, by our tests."], "caution": "Some of these results are doubtful; see the notes after them.", "structure": {"cell": {"a": 7.538, "b": 11.241, "c": 7.917}, "sites": [["Na", "4a", 0, 0, 0], ["Li", "4c", 0, 0.3635, 0.25], ["W", "4c", 0, 0.6357, 0.25], ["S", "8f", 0, 0.2533, 0.5243], ["S", "8g", 0.2331, 0.517, 0.25]], "relaxed_in": "r²SCAN+rVV10", "starting_structure": "a calculated one from the Alexandria database"}, "values": {"sites": {"Na": {"Vzz_1e21_V_per_m2": -0.3, "asymmetry": 0.61, "Vzz_axis": "along a", "isotope": "23Na", "quadrupole_coupling_size_MHz": 0.751, "highest_NQR_line_MHz": 0.399}, "Li": {"Vzz_1e21_V_per_m2": 0.027, "asymmetry": 0.85, "isotope": "7Li", "quadrupole_coupling_size_MHz": 0.026, "highest_NQR_line_MHz": 0.014}, "W": {"Vzz_1e21_V_per_m2": 3.98, "asymmetry": 0.84}, "S1": {"Vzz_1e21_V_per_m2": -1.02, "asymmetry": 0.37, "isotope": "33S", "quadrupole_coupling_size_MHz": 1.71, "highest_NQR_line_MHz": 0.873}, "S2": {"Vzz_1e21_V_per_m2": -2.71, "asymmetry": 0.74, "isotope": "33S", "quadrupole_coupling_size_MHz": 4.55, "highest_NQR_line_MHz": 2.48}}}, "ground_state": {"method": "r²SCAN+rVV10", "program": "dft", "energy_above_hull_meV_per_atom": 61, "magnetic_order": "none"}, "notes_on_the_results": {"notes": ["Where the asymmetry is near 1, Vzz's sign and axis say little."]}, "run_times": {"this_property": ["r²SCAN+rVV10 single point with electric field gradients (14 atoms, 128 k-points): 36 s on 4 vCPUs (Intel Xeon)."]}}